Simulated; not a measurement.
{"material": "amorphous SiO₂/largely crystalline HfO₂ with an oxide layer of 75% Nb and 25% Sr", "family": "dipole layers between amorphous silica and largely crystalline hafnia", "design": {"dopant": "Sr", "codopant": "Nb", "share": 75}, "added_cations_1e14_per_cm2": {"Nb": 5.44, "Sr": 1.81}, "method": "Learned potentials made this structure. NEP89 quenched the two films, and PET-MAD relaxed them, and then, with every mass set to 25 u, melted the middle of the stack at 5000 K, held it at 3200 K for 4.5 ps, cooled it to 1400 K in 9 ps and then to 100 K, and relaxed it. r²SCAN at 500 eV (PAW, Γ point, dipole correction) then relaxed it for up to 12 steps, towards 0.12 eV/Å. Atoms tagged 0 stayed where the potentials put them, and those tagged 2 moved as one body. The undoped stacks' and crystalline oxides' values were calculated beforehand in the DFT code, with the same PAW files. A threshold shift is the vacuum step of a blank, which is the same stack with a layer of HfO₂, less this stack's.", "check_against_measurements": "This method missed its check: for six elements, differences between mean shifts were 0.32 V off, where 0.25 was allowed and predicting no change gives 0.44. That supports a large change's direction, and not its size. The other quantities are unchecked. No measured shift was compared for Nb. Measured with Sr alone, in other stacks: the most negative of five caps of unknown dose (Kirsch et al., Applied Physics Letters, 2008), whose shifts were 0.25 to 0.6 V in size (Sivasubramani et al., VLSI Symposium 2007).", "limits": "There is no silicon channel, gate metal or fixed charge, and the layer was put at the interface by hand. The potentials have no explicit long-range electrostatics. PET-MAD's energies favour large dipoles more than r²SCAN's do, so it probably exaggerates differences between layers. The slab's free faces can set its gap. The melt's height is fixed by an assumed volume for each oxide, which the added thickness mostly repeats.", "note": "This is one small glass. Its step scatters from glass to glass by 0.6 to 1.2 V, depending on the layer, so only the mean of many is a prediction. A state's shares are as the DFT code divides it among the atoms, and another division would give other shares.", "zero_of_the_shifts": "The blank only adds HfO₂ to HfO₂, which should shift nothing, yet its vacuum step lies 0.26 ± 0.05 V from that of the stack with no layer, for an unknown cause. So the zero of these shifts is unsure by about that much, and those from the blank were mostly more negative than the measured ones.", "threshold_shift_of_all_cells_V": {"mean": -0.516, "standard_error": 0.071, "cells": 128, "mean_from_the_stack_with_no_layer": -0.252}, "r2SCAN": {"vacuum_step_hafnia_less_silica_eV": -1.373, "slab_gap_eV": 3.389, "highest_filled_state_shares": {"Si": 0.0, "O": 0.92, "Hf": 0.04, "Nb": 0.01, "Sr": 0.02}, "lowest_empty_state_shares": {"Si": 0.0, "O": 0.31, "Hf": 0.07, "Nb": 0.62, "Sr": 0.0}, "threshold_shift_V": -0.559, "largest_force_left_eV_per_angstrom": 0.096, "dopants": {"Nb": {"effective_coordination_number": 4.67, "oxygen_bond_angstrom": 1.936, "share_of_its_oxygens_on_Si": 0.15, "share_of_its_oxygens_on_Hf": 0.62}, "Sr": {"effective_coordination_number": 4.47, "oxygen_bond_angstrom": 2.526, "share_of_its_oxygens_on_Si": 0.38, "share_of_its_oxygens_on_Hf": 0.38}}, "Si_O_Si_bridges": 45, "oxygens_on_one_Si": 6, "O_O_bonds": 0}, "structure_from_the_learned_potentials": {"cell_angstrom": [10.5, 10.5, 30.0], "elements": "Si O O O O Si Si O O O Si O Si O O Si Si O Si Si O O O O O O O Si O O Si O O O O O O O Si O Si Si O O Si O Si O O O O Si O O O O Si O O O Si O O Si O O Si O O Si Si Si O Hf Hf O O O O O O O O Hf O Hf O O O O O Hf O Hf O Hf O O O O O Hf Hf O O Hf Hf O O O O O Hf Hf O O O O Hf Hf O O O O Hf Hf O O O O Hf Hf O O Hf Hf O Hf Hf O O O Hf O O O O O Nb O O O O Sr Nb O Nb O Nb O O Sr Nb O O O O O Nb", "tags": "0000010110110111001010101011001011000011011001010110110111100001101001002212221211111122212121211221211122121112221111221221121112222221122122111111111111111111111111111", "positions_angstrom": [[2.89, 8.423, 5.978], [7.888, 6.806, 6.326], [8.286, 2.009, 7.304], [9.665, 8.575, 5.83], [4.387, 8.602, 5.402], [8.746, 5.421, 14.508], [6.776, 9.222, 8.859], [3.501, 3.105, 10.82], [10.31, 6.225, 18.813], [8.072, 8.752, 7.995], [9.438, 10.221, 11.819], [10.09, 5.932, 10.976], [1.938, 3.24, 7.045], [7.005, 0.365, 9.31], [3.451, 2.077, 15.119], [8.983, 5.117, 10.078], [1.843, 8.073, 8.519], [3.144, 2.26, 6.565], [6.286, 1.877, 9.232], [1.388, 6.0, 6.519], [6.086, 2.266, 10.759], [4.971, 0.527, 5.812], [2.405, 0.848, 9.805], [1.742, 9.541, 5.62], [9.236, 3.509, 9.93], [8.966, 5.626, 8.514], [7.582, 5.223, 10.913], [6.705, 5.37, 12.272], [0.643, 9.047, 7.978], [0.4, 2.81, 6.74], [9.986, 2.121, 10.216], [2.182, 4.626, 6.282], [3.029, 10.038, 11.973], [8.442, 6.981, 14.816], [7.006, 9.18, 5.567], [5.868, 2.868, 6.257], [1.496, 6.551, 8.051], [10.315, 5.756, 6.222], [1.991, 10.021, 10.722], [6.334, 8.28, 10.061], [8.16, 8.385, 6.401], [6.668, 8.494, 11.643], [5.386, 4.334, 12.209], [10.125, 0.452, 6.35], [8.85, 5.644, 6.891], [0.912, 2.572, 10.89], [0.329, 9.528, 6.44], [2.194, 8.555, 10.011], [4.987, 1.571, 8.316], [9.084, 1.178, 11.169], [10.031, 5.182, 13.521], [9.874, 1.693, 7.322], [9.505, 10.304, 13.417], [5.656, 9.612, 12.242], [2.157, 7.042, 5.542], [4.09, 10.005, 14.301], [4.383, 10.485, 12.795], [1.774, 6.139, 12.689], [0.431, 9.962, 11.191], [5.635, 9.435, 7.732], [4.702, 1.822, 6.724], [6.578, 3.609, 8.618], [3.113, 8.473, 7.595], [0.206, 6.303, 12.489], [8.208, 9.104, 11.609], [1.97, 3.516, 8.63], [2.256, 2.501, 9.955], [10.328, 1.296, 8.806], [8.047, 4.34, 6.426], [4.898, 2.865, 11.645], [7.188, 3.207, 7.148], [5.518, 9.542, 6.119], [3.448, 2.08, 22.77], [10.447, 0.609, 24.163], [1.706, 7.541, 19.173], [6.944, 2.079, 22.775], [5.193, 4.567, 24.54], [5.199, 7.008, 24.591], [5.198, 8.751, 20.96], [5.2, 9.816, 24.536], [8.187, 8.496, 17.554], [5.326, 0.278, 16.705], [1.645, 8.738, 20.94], [3.578, 10.24, 20.509], [3.574, 5.694, 15.157], [10.394, 4.809, 20.495], [10.445, 4.607, 22.583], [10.442, 7.331, 22.778], [10.453, 9.858, 22.579], [8.934, 3.321, 20.906], [1.7, 9.813, 24.534], [8.807, 7.545, 19.204], [3.445, 4.608, 22.584], [3.282, 4.966, 20.494], [10.446, 2.082, 22.777], [6.923, 5.093, 20.49], [1.623, 3.46, 20.951], [3.446, 7.328, 22.78], [8.694, 4.567, 24.538], [8.678, 8.726, 20.825], [6.95, 7.326, 22.772], [3.432, 5.298, 17.027], [0.275, 4.977, 17.145], [0.155, 1.516, 15.601], [1.7, 1.755, 24.586], [3.448, 0.609, 24.161], [8.695, 2.174, 19.148], [8.692, 7.011, 24.598], [8.738, 5.965, 20.755], [7.196, 3.683, 19.086], [0.043, 1.082, 18.767], [3.452, 9.853, 22.579], [6.946, 5.861, 24.167], [8.694, 3.197, 23.065], [3.734, 1.527, 19.217], [2.157, 1.192, 17.395], [1.769, 4.104, 16.331], [1.755, 0.758, 20.593], [6.945, 0.611, 24.166], [8.695, 8.447, 23.063], [5.121, 6.069, 20.579], [1.693, 4.563, 24.539], [8.7, 9.82, 24.531], [6.967, 6.692, 19.147], [1.778, 2.25, 19.134], [1.695, 8.444, 23.062], [1.564, 6.083, 20.668], [8.685, 0.7, 20.506], [2.046, 9.804, 15.937], [5.194, 1.76, 24.593], [5.195, 3.199, 23.065], [5.199, 8.445, 23.064], [1.69, 7.006, 24.592], [6.946, 9.857, 22.582], [10.441, 5.859, 24.168], [6.797, 10.193, 20.502], [5.096, 3.565, 20.722], [1.697, 3.197, 23.063], [3.443, 5.859, 24.17], [6.805, 1.223, 18.828], [8.694, 1.76, 24.592], [6.947, 4.604, 22.584], [0.032, 10.136, 20.452], [8.642, 0.695, 17.246], [4.982, 6.952, 17.32], [3.398, 8.872, 18.991], [10.212, 9.091, 15.87], [4.892, 3.633, 17.702], [9.105, 8.75, 14.508], [5.287, 0.834, 20.911], [3.407, 6.381, 19.009], [2.654, 4.064, 18.788], [1.682, 6.56, 17.181], [2.559, 7.789, 14.455], [5.364, 2.542, 19.071], [4.591, 1.619, 12.67], [0.454, 0.305, 16.759], [6.2, 9.248, 18.764], [5.12, 7.515, 19.033], [6.434, 7.02, 12.348], [7.465, 9.548, 15.225], [2.316, 4.029, 13.959], [3.577, 0.555, 15.983], [10.37, 3.616, 18.69], [0.095, 8.858, 18.873], [9.207, 4.795, 15.932], [7.455, 4.896, 13.64], [10.273, 7.762, 13.125], [7.199, 10.022, 17.059]]}, "structure_after_r2SCAN": {"cell_angstrom": [10.5, 10.5, 30.0], "elements": "Si O O O O Si Si O O O Si O Si O O Si Si O Si Si O O O O O O O Si O O Si O O O O O O O Si O Si Si O O Si O Si O O O O Si O O O O Si O O O Si O O Si O O Si O O Si Si Si O Hf Hf O O O O O O O O Hf O Hf O O O O O Hf O Hf O Hf O O O O O Hf Hf O O Hf Hf O O O O O Hf Hf O O O O Hf Hf O O O O Hf Hf O O O O Hf Hf O O Hf Hf O Hf Hf O O O Hf O O O O O Nb O O O O Sr Nb O Nb O Nb O O Sr Nb O O O O O Nb", "tags": "0000010110110111001010101011001011000011011001010110110111100001101001002212221211111122212121211221211122121112221111221221121112222221122122111111111111111111111111111", "positions_angstrom": [[2.89, 8.423, 5.978], [7.888, 6.806, 6.326], [8.286, 2.009, 7.304], [9.665, 8.575, 5.83], [4.387, 8.602, 5.402], [8.674, 5.484, 14.419], [6.776, 9.222, 8.859], [3.485, 3.097, 10.807], [10.223, 6.247, 18.621], [8.072, 8.752, 7.995], [9.405, 10.253, 11.778], [10.045, 6.014, 10.932], [1.938, 3.24, 7.045], [7.003, 0.362, 9.311], [3.32, 2.101, 14.903], [8.963, 5.14, 10.072], [1.843, 8.073, 8.519], [3.144, 2.26, 6.565], [6.29, 1.877, 9.226], [1.388, 6.0, 6.519], [6.083, 2.275, 10.744], [4.971, 0.527, 5.812], [2.385, 0.849, 9.757], [1.742, 9.541, 5.62], [9.254, 3.538, 9.931], [8.966, 5.626, 8.514], [7.551, 5.235, 10.882], [6.655, 5.384, 12.226], [0.643, 9.047, 7.978], [0.4, 2.81, 6.74], [9.976, 2.136, 10.206], [2.182, 4.626, 6.282], [2.969, 10.085, 11.952], [8.351, 7.048, 14.684], [7.006, 9.18, 5.567], [5.868, 2.868, 6.257], [1.496, 6.551, 8.051], [10.315, 5.756, 6.222], [1.956, 10.036, 10.689], [6.334, 8.26, 10.039], [8.16, 8.385, 6.401], [6.628, 8.498, 11.62], [5.348, 4.347, 12.154], [10.125, 0.452, 6.35], [8.85, 5.644, 6.891], [0.907, 2.564, 10.89], [0.329, 9.528, 6.44], [2.184, 8.562, 10.008], [4.987, 1.571, 8.316], [9.039, 1.21, 11.138], [9.969, 5.262, 13.446], [9.874, 1.693, 7.322], [9.502, 10.371, 13.368], [5.593, 9.609, 12.178], [2.157, 7.042, 5.542], [4.056, 10.006, 14.259], [4.343, 10.49, 12.758], [1.726, 6.206, 12.614], [0.387, 9.989, 11.124], [5.635, 9.435, 7.732], [4.702, 1.822, 6.724], [6.578, 3.609, 8.618], [3.113, 8.473, 7.595], [0.161, 6.388, 12.434], [8.162, 9.127, 11.63], [1.97, 3.516, 8.63], [2.242, 2.494, 9.943], [10.328, 1.296, 8.806], [8.047, 4.34, 6.426], [4.889, 2.862, 11.622], [7.188, 3.207, 7.148], [5.518, 9.542, 6.119], [3.34, 2.072, 22.575], [10.339, 0.601, 23.968], [1.618, 7.562, 18.988], [6.835, 2.071, 22.58], [5.084, 4.559, 24.345], [5.09, 7.0, 24.396], [5.084, 8.733, 20.763], [5.091, 9.808, 24.341], [8.075, 8.648, 17.462], [5.233, 0.446, 16.579], [1.557, 8.747, 20.751], [3.474, 10.231, 20.318], [3.551, 5.675, 14.985], [10.29, 4.83, 20.31], [10.336, 4.599, 22.388], [10.334, 7.322, 22.583], [10.344, 9.85, 22.384], [8.804, 3.355, 20.71], [1.592, 9.805, 24.339], [8.715, 7.57, 19.018], [3.337, 4.6, 22.389], [3.191, 4.981, 20.314], [10.337, 2.074, 22.582], [6.843, 5.083, 20.288], [1.525, 3.474, 20.764], [3.337, 7.32, 22.585], [8.585, 4.559, 24.343], [8.556, 8.734, 20.638], [6.842, 7.318, 22.576], [3.38, 5.299, 16.84], [0.221, 5.0, 16.987], [0.03, 1.568, 15.406], [1.591, 1.747, 24.391], [3.34, 0.601, 23.966], [8.586, 2.174, 18.945], [8.583, 7.003, 24.403], [8.639, 5.99, 20.56], [7.082, 3.678, 18.871], [-0.046, 1.102, 18.62], [3.343, 9.845, 22.384], [6.838, 5.852, 23.972], [8.586, 3.189, 22.87], [3.638, 1.503, 19.017], [2.02, 1.314, 17.192], [1.701, 4.144, 16.14], [1.663, 0.765, 20.427], [6.836, 0.603, 23.97], [8.587, 8.439, 22.868], [5.049, 6.067, 20.401], [1.585, 4.555, 24.344], [8.591, 9.812, 24.336], [6.877, 6.686, 18.925], [1.688, 2.265, 18.984], [1.587, 8.436, 22.867], [1.461, 6.09, 20.477], [8.576, 0.713, 20.313], [1.94, 9.891, 15.777], [5.085, 1.752, 24.398], [5.086, 3.191, 22.87], [5.09, 8.437, 22.869], [1.581, 6.997, 24.397], [6.838, 9.848, 22.387], [10.333, 5.851, 23.973], [6.685, 10.196, 20.316], [4.986, 3.558, 20.498], [1.588, 3.189, 22.868], [3.334, 5.85, 23.975], [6.696, 1.218, 18.662], [8.585, 1.752, 24.397], [6.838, 4.596, 22.388], [-0.068, 10.155, 20.273], [8.546, 0.83, 17.088], [4.87, 6.985, 17.126], [3.276, 8.89, 18.784], [10.11, 9.125, 15.808], [4.797, 3.634, 17.459], [9.017, 8.822, 14.425], [5.178, 0.822, 20.747], [3.325, 6.406, 18.852], [2.586, 4.074, 18.607], [1.632, 6.594, 16.987], [2.496, 7.807, 14.426], [5.245, 2.551, 18.84], [4.594, 1.61, 12.628], [0.33, 0.388, 16.59], [6.02, 9.286, 18.569], [5.04, 7.51, 18.851], [6.388, 7.028, 12.313], [7.372, 9.651, 15.103], [2.228, 4.061, 13.781], [3.458, 0.643, 15.852], [10.294, 3.631, 18.512], [-0.006, 8.872, 18.714], [9.111, 4.859, 15.843], [7.396, 4.9, 13.589], [10.238, 7.842, 13.066], [7.07, 10.152, 16.919]]}, "run_times": ["melt and quench of 2 cells with the learned potential PET-MAD, 64 runs (169 atoms): 2,205 to 4,944 s each on 4 vCPUs (AMD EPYC, Intel Xeon).", "r²SCAN relaxation, 128 runs (169 atoms): 111 to 1,099 s each on 16 vCPUs (AMD EPYC, Intel Xeon).", "HSE06 single point, 4 runs (169 atoms): 455 to 618 s each on 16 vCPUs (AMD EPYC)."]}